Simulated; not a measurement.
{"formula": "Tb2CoGe2", "space_group": "C2/m", "property": "magnetic ground state among collinear orders", "method": {"name": "r²SCAN", "program": "our DFT code", "known_error": "On metals of V to Ni other than oxides and halides in our tests, it told rightly whether a magnet has a net moment or is an antiferromagnet in 82 of 96, made strong magnets' net moments 14% too large on average, and gave moments to 13 of 22 that have no magnetic order. Its competing phases and elements may have used one too. Put on one zero, their energies agreed within 0.13 meV per atom in nine of ten, but about one magnetic run in fifty ended in another state."}, "notes": ["The moments are spins alone, and a site's is that within a sphere whose radius is about 0.4 of its atom's shortest bond.", "A label such as Tb1 counts that element's sites, in the structure's order.", "Tb is calculated as trivalent, with its 4f electrons held in the core, so their moment and levels are left out. Its PAW file is pslibrary's, regenerated with an added f projector that was set by agreement with VASP.", "r²SCAN puts the magnetic metals Cr, Fe and Co too low in energy beside many of their compounds, so one that has been made can seem unstable, most of all where that element is among its competing phases.", "r²SCAN can give a metal moments that are too large, or that the real one lacks, and can choose the wrong order."], "caution": "Some of these results are doubtful; see the notes after them.", "structure": {"cell": {"a": 10.523, "b": 4.168, "c": 10.246, "beta": 117.39}, "sites": [["Tb", "4i", 0.0073, 0, 0.3328], ["Tb", "4i", 0.1902, 0, 0.1156], ["Co", "4i", 0.2755, 0, 0.6608], ["Ge", "4i", 0.34, 0, 0.4392], ["Ge", "4i", 0.4862, 0, 0.1198]], "relaxed_in": "r²SCAN", "starting_structure": "a calculated one from the Materials Project"}, "values": {"magnetic_order_without_4f_moments": "antiferromagnetic", "kind_of_order_is_decided_in_this_method": true, "net_moment_without_4f_moments_μB_per_formula_unit": 0.0, "site_moments_without_4f_moments_μB": {"Tb1": [0.05, -0.05], "Co": [1.12, -1.12]}, "list_of_orders": [{"order": "the ground state's order (spins opposed in half of the Co–Co pairs at 3.68 Å, none at 5.14 Å and all at 6.37 Å)", "energy_meV_per_magnetic_atom": -23}, {"order": "spins opposed in half of the Co–Co pairs at 3.68 Å, all at 5.14 Å and all at 6.37 Å", "energy_meV_per_magnetic_atom": -22}, {"order": "spins opposed in half of the Co–Co pairs at 3.68 Å, none at 5.14 Å and none at 6.37 Å", "energy_meV_per_magnetic_atom": -21}, {"order": "spins opposed in all of the Co–Co pairs at 3.68 Å, none at 5.14 Å and none at 6.37 Å", "energy_meV_per_magnetic_atom": -15.7}, {"order": "parallel spins (0.6 μB on Co)", "energy_meV_per_magnetic_atom": 0}]}, "ground_state": {"method": "r²SCAN", "program": "our DFT code", "energy_above_hull_meV_per_atom": 26}, "notes_on_the_results": {"notes": ["By their coarse meshes of k-points, the list's energies can be several meV off.", "Started from a learned potential's guess instead, DFT relaxes the crystal into another form, with space group C2/m and 19.90 Å³ per atom, which is 9 meV per atom lower, and which the energy above the hull doesn't count. That form is antiferromagnetic, with moments of up to 1.25 μB within atomic spheres.", "Learned potentials relaxed some other structures of this formula and put them higher, and DFT didn't calculate them, so one may still be lower.", "Spins are opposed in half of the Co–Co pairs at 3.72 Å and in all at 4.17 Å. The spins form (110) layers 1.7 to 2.1 Å apart, two up and two down.", "This is the lowest state found from 13 collinear starts. The list's distances and energies, per Co, are from rougher runs with fewer k-points, on the structure relaxed from parallel spins. With the two compared states relaxed and with the full k-points, this state lies 30 meV per Co below parallel spins. The list leaves out further states, from −14.8 up."]}}